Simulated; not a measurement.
{"formula": "AcCuCl4", "space_group": "I4_1/a", "property": "electric field gradients and quadrupole couplings", "method": {"name": "r²SCAN+rVV10", "program": "dft", "known_error": "In our tests on 74 crystals, 83 quadrupole couplings of various elements lay typically 10% from the measured ones, and within 25% four times in five, though small ones can be far off."}, "notes": ["The gradients are for atoms at rest. Vzz is the tensor's principal value of largest size. A coupling is the size of eQVzz/h, for the isotope's tabulated quadrupole moment Q (Stone, IAEA, INDC(NDS)-0833, 2021).", "We haven't compared a gradient at Ac with measurement, so the known error doesn't cover it.", "The values leave out spin–orbit coupling.", "The remaining notes are on the crystal's structure and ground state.", "r²SCAN binds monovalent Cu in halides too weakly against divalent Cu and the metal, by 0.3 to 0.5 eV for each Cu atom in our tests against measurement. So it makes the real CuCl, CuBr and CuI unstable, and halides with less Cu too stable.", "r²SCAN+rVV10 puts Cu's and Ag's filled d levels too high, so such a compound's gap is typically 1 to 2 eV too narrow, and can close."], "caution": "Some of these results are doubtful; see the notes after them.", "values": {"sites": {"Cu": {"Vzz_1e21_V_per_m2": 2.24, "asymmetry": 0.0, "Vzz_axis": "along c", "isotope": "63Cu", "quadrupole_coupling_size_MHz": 11.9, "highest_NQR_line_MHz": 5.97}, "Ac": {"Vzz_1e21_V_per_m2": -7.0, "asymmetry": 0.0}, "Cl": {"Vzz_1e21_V_per_m2": -6.74, "asymmetry": 0.89, "isotope": "35Cl", "quadrupole_coupling_size_MHz": 13.3, "highest_NQR_line_MHz": 7.49}}}, "structure": {"origin_choice": 2, "cell": {"a": 6.553, "c": 14.098}, "sites": [["Cu", "4a", 0, 0.25, 0.125], ["Ac", "4b", 0, 0.25, 0.625], ["Cl", "16f", 0.1561, 0.0145, 0.7939]], "relaxed_in": "r²SCAN+rVV10", "starting_structure": "a calculated one from the Alexandria database"}, "ground_state": {"method": "r²SCAN+rVV10", "program": "dft", "energy_above_hull_meV_per_atom": 52, "magnetic_order": "none"}, "notes_on_the_results": {"notes": ["By Löwdin's projections, Cu's d orbitals hold 9.89 electrons, and dxy + dx²−y² − (dxz + dyz)/2 − dz² is −0.01, with z along the axis of Vzz. These counts move charge from anions to cations, so they compare only between sites with like neighbours, and to about 0.03 electron. A positive imbalance makes Vzz more positive, but uneven p orbitals, which aren't counted, often outweigh it.", "Where the asymmetry is near 1, Vzz's sign and axis say little.", "The remaining notes are on the crystal's structure and ground state.", "The crystal's relaxation began in space group C2/c with 12 atoms in the primitive cell, and ended within 0.03 Å of the higher symmetry of space group I4_1/a."]}, "run_times": {"this_property": ["r²SCAN+rVV10 single point with electric field gradients (12 atoms, 128 k-points): 13 s on 16 vCPUs (AMD EPYC).", "r²SCAN+rVV10 single point (12 atoms, 128 k-points): 27 s on 16 vCPUs (Intel Xeon).", "Together these used 11 vCPU-minutes."]}}